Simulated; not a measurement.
{"material": "amorphous SiO₂/largely crystalline HfO₂ with an oxide layer of 50% Sr and 50% Y", "family": "dipole layers between amorphous silica and largely crystalline hafnia", "design": {"dopant": "Sr", "codopant": "Y", "share": 50}, "added_cations_1e14_per_cm2": {"Sr": 3.63, "Y": 3.63}, "method": "Learned potentials made this structure. NEP89 quenched the two films, and PET-MAD relaxed them, and then, with every mass set to 25 u, melted the middle of the stack at 5000 K, held it at 3200 K for 4.5 ps, cooled it to 1400 K in 9 ps and then to 100 K, and relaxed it. r²SCAN at 500 eV (PAW, Γ point, dipole correction) then relaxed it for up to 12 steps, towards 0.12 eV/Å. Atoms tagged 0 stayed where the potentials put them, and those tagged 2 moved as one body. The undoped stacks' and crystalline oxides' values were calculated beforehand in the DFT code, with the same PAW files. A threshold shift is the vacuum step of a blank, which is the same stack with a layer of HfO₂, less this stack's.", "check_against_measurements": "This method missed its check: for six elements, differences between mean shifts were 0.32 V off, where 0.25 was allowed and predicting no change gives 0.44. That supports a large change's direction, and not its size. The other quantities are unchecked. Measured with Sr alone, in other stacks: the most negative of five caps of unknown dose (Kirsch et al., Applied Physics Letters, 2008), whose shifts were 0.25 to 0.6 V in size (Sivasubramani et al., VLSI Symposium 2007). Measured with Y alone, in other stacks: −0.14 V for 0.1 nm of its oxide, and −0.22 V for 0.7 nm (Zheng et al., IEEE Transactions on Electron Devices, 2022).", "limits": "There is no silicon channel, gate metal or fixed charge, and the layer was put at the interface by hand. The potentials have no explicit long-range electrostatics. PET-MAD's energies favour large dipoles more than r²SCAN's do, so it probably exaggerates differences between layers. The slab's free faces can set its gap. The melt's height is fixed by an assumed volume for each oxide, which the added thickness mostly repeats.", "note": "This is one small glass. Its step scatters from glass to glass by 0.6 to 1.2 V, depending on the layer, so only the mean of many is a prediction. A state's shares are as the DFT code divides it among the atoms, and another division would give other shares.", "zero_of_the_shifts": "The blank only adds HfO₂ to HfO₂, which should shift nothing, yet its vacuum step lies 0.26 ± 0.05 V from that of the stack with no layer, for an unknown cause. So the zero of these shifts is unsure by about that much, and those from the blank were mostly more negative than the measured ones.", "threshold_shift_of_all_cells_V": {"mean": -0.611, "standard_error": 0.078, "cells": 128, "mean_from_the_stack_with_no_layer": -0.346}, "r2SCAN": {"vacuum_step_hafnia_less_silica_eV": -1.465, "slab_gap_eV": 4.227, "highest_filled_state_shares": {"Si": 0.01, "O": 0.95, "Hf": 0.03, "Y": 0.01, "Sr": 0.0}, "lowest_empty_state_shares": {"Si": 0.0, "O": 0.4, "Hf": 0.6, "Y": 0.0, "Sr": 0.0}, "threshold_shift_V": -0.008, "largest_force_left_eV_per_angstrom": 0.082, "dopants": {"Sr": {"effective_coordination_number": 5.41, "oxygen_bond_angstrom": 2.586, "share_of_its_oxygens_on_Si": 0.74, "share_of_its_oxygens_on_Hf": 0.37}, "Y": {"effective_coordination_number": 5.23, "oxygen_bond_angstrom": 2.272, "share_of_its_oxygens_on_Si": 0.63, "share_of_its_oxygens_on_Hf": 0.42}}, "Si_O_Si_bridges": 40, "oxygens_on_one_Si": 16, "O_O_bonds": 0}, "structure_from_the_learned_potentials": {"cell_angstrom": [10.5, 10.5, 29.0], "elements": "Si Si O O O O O Si O O Si O O O Si O O O Si O O Si Si O O O O Si O O O O Si O Si O Si O Si O O O O O Si O Si Si Si O O Si Si O O O O O O Si O O O O O Si O Si Si O Si O O O O Hf O Hf Hf Hf O O O O O O Hf Hf Hf O O O Hf Hf Hf O O O O O Hf O O O O Hf Hf O O Hf O Hf O O O Hf Hf O O O Hf Hf O O Hf O Hf Hf O Hf O Hf O O O O O O O O O O O O Y Sr O O Y Sr Y O O Y O Sr O O O Sr O O", "tags": "000111010100000011001001000110110001111011011111100000000101101100010110222122122112112112122112112122221111222212121212121111222122111111112222111111111111111111", "positions_angstrom": [[7.484, 8.54, 6.151], [7.099, 0.85, 6.139], [1.597, 6.34, 5.808], [4.931, 3.598, 11.574], [4.628, 6.265, 11.328], [8.454, 9.941, 11.67], [4.735, 9.194, 8.817], [1.393, 9.561, 10.971], [6.748, 2.186, 5.273], [1.108, 0.545, 10.424], [2.865, 2.581, 6.276], [6.34, 3.605, 7.384], [8.898, 7.745, 6.198], [1.711, 3.65, 5.839], [1.023, 4.974, 6.45], [5.766, 0.5, 7.039], [2.999, 6.005, 16.357], [10.005, 2.344, 11.426], [5.43, 6.338, 5.914], [4.28, 2.982, 5.636], [6.896, 10.215, 14.358], [6.027, 9.98, 8.29], [9.657, 0.68, 7.97], [0.041, 4.316, 13.041], [5.428, 6.012, 7.53], [2.886, 7.628, 7.765], [1.308, 4.886, 8.052], [4.838, 4.874, 10.569], [0.338, 8.437, 10.517], [9.919, 5.189, 6.258], [6.854, 10.37, 9.633], [9.119, 6.547, 13.232], [6.574, 5.019, 8.166], [10.076, 2.051, 8.764], [5.82, 3.424, 5.843], [1.596, 3.111, 10.016], [5.393, 10.431, 13.79], [4.087, 6.657, 14.195], [4.394, 6.722, 15.775], [6.456, 7.503, 5.485], [5.364, 1.264, 12.84], [10.139, 6.009, 10.83], [7.07, 8.876, 7.699], [1.372, 6.5, 12.915], [9.904, 2.778, 12.981], [6.271, 4.871, 9.735], [10.413, 5.924, 12.48], [4.684, 2.737, 12.933], [8.253, 9.635, 10.142], [3.097, 2.569, 7.875], [2.08, 8.963, 5.679], [1.762, 10.338, 6.51], [2.645, 7.499, 6.161], [8.332, 1.097, 7.159], [2.472, 10.2, 7.953], [7.482, 9.965, 5.339], [10.321, 6.966, 8.209], [2.732, 8.871, 10.255], [4.007, 6.961, 5.471], [9.913, 7.291, 9.829], [3.091, 2.517, 13.192], [2.395, 1.121, 5.755], [9.387, 10.055, 9.052], [3.622, 4.636, 9.488], [0.201, 0.15, 6.839], [9.241, 6.435, 7.088], [7.943, 5.784, 7.779], [0.434, 2.008, 10.165], [3.154, 8.936, 8.687], [8.388, 7.932, 10.012], [2.406, 3.829, 8.816], [5.884, 4.93, 5.187], [5.615, 4.24, 21.797], [5.617, 7.74, 21.79], [8.143, 0.746, 21.991], [0.367, 7.896, 19.653], [8.14, 7.744, 21.988], [4.359, 0.74, 23.374], [5.494, 0.757, 19.519], [9.608, 4.242, 23.386], [2.889, 7.737, 21.981], [4.125, 6.33, 19.574], [1.213, 5.938, 20.08], [0.368, 0.753, 21.793], [2.028, 0.674, 18.146], [1.479, 7.57, 18.042], [4.36, 4.238, 23.38], [7.988, 2.674, 18.369], [3.577, 9.992, 16.853], [5.648, 2.492, 23.754], [8.717, 6.109, 16.258], [0.364, 4.24, 21.803], [9.609, 7.743, 23.375], [7.791, 6.051, 17.911], [0.218, 4.038, 19.675], [3.209, 2.486, 23.809], [1.462, 4.176, 18.136], [7.221, 0.724, 18.364], [0.4, 9.494, 23.737], [1.921, 9.807, 15.779], [1.777, 9.49, 22.27], [0.366, 7.739, 21.792], [2.893, 0.743, 21.984], [3.21, 9.488, 23.795], [9.01, 4.568, 18.829], [0.694, 0.658, 19.636], [5.379, 4.313, 19.707], [6.838, 2.623, 20.103], [8.459, 5.998, 23.808], [9.612, 0.744, 23.378], [5.619, 0.75, 21.795], [1.773, 2.49, 22.283], [4.986, 9.123, 12.928], [5.648, 9.491, 23.742], [1.597, 2.502, 20.152], [7.025, 5.992, 22.279], [2.916, 2.517, 18.191], [8.14, 4.243, 22.0], [3.052, 2.812, 16.206], [3.21, 5.993, 23.806], [5.484, 7.869, 19.661], [7.027, 9.494, 22.278], [7.634, 2.556, 16.366], [6.723, 7.85, 18.058], [8.136, 9.377, 18.269], [4.056, 4.284, 18.156], [4.357, 7.737, 23.369], [1.772, 5.987, 22.282], [8.461, 9.493, 23.806], [2.608, 5.878, 18.315], [0.399, 5.995, 23.754], [7.024, 2.494, 22.285], [6.791, 9.465, 20.176], [9.174, 7.437, 18.668], [9.826, 2.146, 19.046], [4.635, 1.27, 17.621], [6.683, 6.007, 20.099], [4.313, 2.438, 19.835], [1.624, 9.426, 20.222], [1.832, 9.58, 12.522], [8.461, 2.492, 23.813], [5.648, 5.991, 23.746], [0.4, 2.49, 23.756], [2.889, 4.239, 21.997], [3.398, 7.651, 12.434], [7.648, 4.889, 14.472], [6.605, 4.225, 18.075], [0.162, 1.716, 13.993], [2.155, 0.691, 14.077], [0.105, 7.943, 15.992], [5.229, 3.375, 16.325], [9.759, 9.757, 19.395], [4.383, 8.204, 16.47], [8.448, 1.02, 15.034], [5.699, 5.785, 16.122], [7.346, 8.203, 12.687], [8.957, 9.767, 16.515], [8.413, 2.775, 13.572], [4.29, 0.216, 15.0], [2.39, 4.549, 14.371], [5.319, 3.584, 14.182], [4.447, 9.529, 18.994]]}, "structure_after_r2SCAN": {"cell_angstrom": [10.5, 10.5, 29.0], "elements": "Si Si O O O O O Si O O Si O O O Si O O O Si O O Si Si O O O O Si O O O O Si O Si O Si O Si O O O O O Si O Si Si Si O O Si Si O O O O O O Si O O O O O Si O Si Si O Si O O O O Hf O Hf Hf Hf O O O O O O Hf Hf Hf O O O Hf Hf Hf O O O O O Hf O O O O Hf Hf O O Hf O Hf O O O Hf Hf O O O Hf Hf O O Hf O Hf Hf O Hf O Hf O O O O O O O O O O O O Y Sr O O Y Sr Y O O Y O Sr O O O Sr O O", "tags": "000111010100000011001001000110110001111011011111100000000101101100010110222122122112112112122112112122221111222212121212121111222122111111112222111111111111111111", "positions_angstrom": [[7.484, 8.54, 6.151], [7.099, 0.85, 6.139], [1.597, 6.34, 5.808], [4.757, 3.482, 11.361], [4.608, 6.222, 11.259], [8.373, 9.887, 11.734], [4.735, 9.194, 8.817], [1.336, 9.545, 10.925], [6.748, 2.186, 5.273], [1.12, 0.533, 10.363], [2.865, 2.581, 6.276], [6.34, 3.605, 7.384], [8.898, 7.745, 6.198], [1.711, 3.65, 5.839], [1.023, 4.974, 6.45], [5.766, 0.5, 7.039], [2.727, 5.626, 15.982], [9.931, 2.289, 11.316], [5.43, 6.338, 5.914], [4.28, 2.982, 5.636], [6.488, 9.911, 13.989], [6.027, 9.98, 8.29], [9.657, 0.68, 7.97], [-0.379, 4.263, 12.941], [5.428, 6.012, 7.53], [2.886, 7.628, 7.765], [1.308, 4.886, 8.052], [4.789, 4.845, 10.474], [0.291, 8.4, 10.481], [9.919, 5.189, 6.258], [6.843, 10.375, 9.643], [8.73, 6.518, 13.042], [6.574, 5.019, 8.166], [10.076, 2.051, 8.764], [5.82, 3.424, 5.843], [1.606, 3.12, 10.016], [4.994, 10.215, 13.475], [3.924, 6.287, 13.884], [4.131, 6.364, 15.477], [6.456, 7.503, 5.485], [5.009, 1.059, 12.531], [9.981, 5.968, 10.749], [7.07, 8.876, 7.699], [0.979, 6.421, 12.987], [9.577, 2.698, 12.826], [6.274, 4.852, 9.734], [10.06, 5.866, 12.405], [4.32, 2.531, 12.61], [8.244, 9.668, 10.176], [3.097, 2.569, 7.875], [2.08, 8.963, 5.679], [1.762, 10.338, 6.51], [2.645, 7.499, 6.161], [8.332, 1.097, 7.159], [2.472, 10.2, 7.953], [7.482, 9.965, 5.339], [10.321, 6.966, 8.209], [2.672, 8.833, 10.224], [4.007, 6.961, 5.471], [9.843, 7.29, 9.793], [2.723, 2.329, 12.776], [2.395, 1.121, 5.755], [9.376, 10.086, 9.087], [3.6, 4.702, 9.368], [0.201, 0.15, 6.839], [9.241, 6.435, 7.088], [7.943, 5.784, 7.779], [0.454, 1.999, 10.135], [3.154, 8.936, 8.687], [8.334, 7.965, 9.974], [2.391, 3.824, 8.79], [5.884, 4.93, 5.187], [5.108, 3.8, 21.324], [5.11, 7.301, 21.318], [7.635, 0.307, 21.519], [-0.145, 7.447, 19.151], [7.632, 7.305, 21.516], [3.851, 0.3, 22.902], [5.056, 0.335, 19.12], [9.101, 3.803, 22.914], [2.381, 7.297, 21.509], [3.657, 5.891, 19.097], [0.73, 5.5, 19.615], [-0.139, 0.313, 21.32], [1.603, 0.237, 17.76], [0.963, 7.092, 17.539], [3.853, 3.798, 22.907], [7.534, 2.208, 17.906], [3.167, 9.607, 16.525], [5.141, 2.052, 23.282], [8.322, 5.622, 15.826], [-0.143, 3.801, 21.331], [9.101, 7.304, 22.902], [7.255, 5.611, 17.385], [-0.287, 3.618, 19.187], [2.702, 2.046, 23.336], [0.989, 3.75, 17.664], [6.755, 0.267, 17.936], [-0.107, 9.055, 23.265], [1.566, 9.447, 15.423], [1.27, 9.051, 21.797], [-0.141, 7.299, 21.32], [2.385, 0.304, 21.511], [2.702, 9.048, 23.323], [8.507, 4.121, 18.358], [0.207, 0.206, 19.184], [4.902, 3.879, 19.234], [6.364, 2.156, 19.65], [7.952, 5.558, 23.335], [9.105, 0.304, 22.905], [5.112, 0.311, 21.322], [1.266, 2.051, 21.81], [4.59, 8.925, 12.605], [5.141, 9.052, 23.269], [1.108, 2.08, 19.68], [6.517, 5.553, 21.807], [2.415, 2.1, 17.836], [7.633, 3.804, 21.528], [2.498, 2.23, 15.754], [2.703, 5.553, 23.333], [5.03, 7.45, 19.187], [6.52, 9.055, 21.806], [7.156, 2.032, 15.926], [6.254, 7.464, 17.596], [7.689, 8.946, 17.733], [3.585, 3.805, 17.674], [3.85, 7.298, 22.897], [1.265, 5.548, 21.81], [7.954, 9.054, 23.334], [2.131, 5.452, 17.874], [-0.108, 5.555, 23.281], [6.517, 2.054, 21.812], [6.304, 9.031, 19.729], [8.649, 7.012, 18.206], [9.385, 1.715, 18.544], [4.188, 0.886, 17.265], [6.193, 5.568, 19.612], [3.817, 2.023, 19.448], [1.118, 8.967, 19.753], [1.66, 9.49, 12.484], [7.954, 2.053, 23.341], [5.141, 5.552, 23.274], [-0.107, 2.05, 23.284], [2.382, 3.8, 21.524], [3.076, 7.452, 12.323], [7.087, 4.681, 14.004], [6.121, 3.707, 17.618], [-0.189, 1.685, 13.884], [1.801, 0.678, 14.051], [-0.314, 7.565, 15.348], [4.818, 2.7, 15.964], [9.288, 9.328, 18.882], [4.018, 7.861, 16.102], [8.106, 0.661, 14.504], [5.459, 5.512, 15.91], [6.881, 7.998, 12.26], [8.538, 9.376, 16.01], [8.032, 2.584, 13.203], [3.968, 0.011, 14.725], [2.011, 4.257, 14.1], [4.86, 3.322, 13.934], [3.964, 9.121, 18.591]]}, "run_times": ["melt and quench of 2 cells with the learned potential PET-MAD, 64 runs (162 atoms): 1,998 to 7,492 s each on 4 vCPUs (AMD EPYC, Intel Xeon).", "r²SCAN relaxation, 128 runs (162 atoms): 122 to 1,138 s each on 16 vCPUs (AMD EPYC, Intel Xeon).", "HSE06 single point, 4 runs (162 atoms): 464 to 1,174 s each on 16 vCPUs (AMD EPYC, Intel Xeon)."]}